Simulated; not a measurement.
{"formula": "Ca3Al3NbSi2O14", "space_group": "P321", "property": "point defect", "of": {"defect": "Li on Ca's site"}, "method": {"name": "HSE06 supercell at one k-point, with the atoms held where r²SCAN left them after a search in PBEsol, and corrected for its size", "program": "VASP 6.6.1, with our DFT code for the band gap and the permittivities, and pydefect 0.10.1 for the correction", "known_error": "Only two deep acceptors' levels were checked, which were 0.06 and 0.13 eV deeper than measured; it binds localised holes less deeply than our study in r²SCAN, by up to 2 eV in the widest gaps."}, "notes": ["Charges from +3 to −1 were calculated, in a supercell of 69 atoms whose images lie 9.4 Å apart. There, at one mean-value k-point, away from Γ, VASP relaxed 16 defect structures with PBEsol, and then, with r²SCAN, the best at each charge that the defect held. A relaxation stops, often at its first step in the second functional, once it is predicted to gain under 4 meV more in the first or 8 meV in the second, and that gain is counted. One that runs out of steps may have up to 50 meV left. The size correction (after Kumagai and Oba) uses a static permittivity of 14.0 to 17.0 by axis.", "Only the nearest neighbours are listed, so longer bonds may be left out.", "In such a compound of Nb, HSE06's gap may be too wide as well as too narrow, and the levels' depths err with it.", "The remaining notes are on the crystal's structure and ground state.", "In a wide-gap oxide of Ti, V, Nb, Ta, Mo or W, the gap in r²SCAN is typically 0 to 15% below the measured edge of absorption, by our tests."], "caution": "Some of these results are doubtful; see the notes after them.", "values": {"host_band_gap_eV": 5.59, "stable_charges": null, "transition_levels": [{"charges": "+2/0", "above_valence_band_eV": null, "below_conduction_band_eV": null}, {"charges": "0/-1", "above_valence_band_eV": 1.05, "below_conduction_band_eV": 4.55}]}, "structure": {"cell": {"a": 8.011, "c": 4.911}, "sites": [["Ca", "3e", 0.4232, 0, 0], ["Al", "3f", 0.7435, 0, 0.5], ["Nb", "1a", 0, 0, 0], ["Si", "2d", "1/3", "2/3", 0.4558], ["O", "2d", "1/3", "2/3", 0.7812], ["O", "6g", 0.0905, 0.2269, 0.7579], ["O", "6g", 0.155, 0.6835, 0.3197]], "relaxed_in": "r²SCAN", "starting_structure": "a calculated one from the Materials Cloud three-dimensional crystals database, as copied in the data set Massive Atomic Diversity"}, "ground_state": {"method": "r²SCAN", "program": "our DFT code", "energy_above_hull_meV_per_atom": 17, "magnetic_order": "none"}, "notes_on_the_results": {"notes": ["VASP then ran HSE06 on four of the defect's structures and on the perfect cell, with the atoms held. Those are the states that were stable in r²SCAN or might become so, and the hybrid hasn't tested any other charge. The valence-band top is the perfect cell's highest level, moved by r²SCAN's step from its k-point to the true top, and the gap of 5.6 eV is HSE06's by our DFT code.", "The study in r²SCAN has these doubts. The closed shell at a charge of +1 came out unstable beside a stable open one, from whose structure it wasn't started. So a lower form or spin of it may have been missed, and its energy and levels aren't settled. By this method a hole also traps itself in the perfect crystal, by 1.19 eV, so no more than the rest of its depth binds it to the defect. The hybrid ran only on its structures, so a level beside a charge of +1 isn't settled here either.", "As the Fermi level rises through the gap, the defect's charge seems to go from +2 to 0, then −1. (+2/0) isn't settled, and came out 0.69 eV above the valence-band top and 4.90 eV below the conduction-band bottom. It takes more than one electron at once (negative U), and there the charge +1 lies 0.63 eV higher. (0/−1) lies 1.05 eV above the valence-band top and 4.55 eV below the conduction-band bottom.", "Counting from the valence-band top, the study from r²SCAN's energies, in the same gap, has (+2/0) unsettled at 0.24 eV; (0/−1) at 1.83 eV. That study's energy at a charge of 0 isn't plain r²SCAN's, whose self-interaction tends to spread a carrier. The trapped hole's energy is taken from its orbital, as calculated in the same structure without that carrier. Not all of that study's levels are settled.", "At a charge of −1, it has 4 O at 2.04 to 2.29 Å, where Ca had 8 O at 2.36 to 2.84 Å (of which 4 O are now 2.62 to 3.74 Å away), and lies 0.8 Å off the site. At a charge of 0, with one unpaired electron and 78% of the atoms' spin on one O, it has 4 O at 1.99 to 2.32 Å, where Ca had 8 O at 2.36 to 2.84 Å (of which 4 O are now 2.62 to 3.78 Å away), and lies 0.9 Å off the site. At a charge of +2, with one unpaired electron and 94% of the atoms' spin on two O, it has 6 O at 1.99 to 2.99 Å, where Ca had 8 O at 2.36 to 2.84 Å (of which 2 O are now 3.28 to 3.58 Å away), and lies 0.8 Å off the site, and 4 O atoms have moved 0.7 to 0.8 Å off their sites, and two O have formed a bond of 1.34 Å.", "At a charge of +2, HSE06 leaves a force of 0.7 eV/Å, net of any in the perfect cell, on an atom, so that state might gain up to some tenths of an eV by relaxing. With self-interaction taken out, the study in r²SCAN traps a hole 1.83 eV from the valence-band top, at a charge of 0. Methods can differ by half an eV or more on such a carrier, even on one structure."]}, "run_times": {"this_property": ["Our DFT code, r²SCAN single point (23 atoms, 36 k-points): 12 s on 4 vCPUs (AMD EPYC).", "Our DFT code, HSE06 single point with band energies (23 atoms, 36 k-points, bands at 5 k-points): 79 s on 16 vCPUs (AMD EPYC).", "Our DFT code, r²SCAN single point with band energies (23 atoms, 72 k-points, bands at 4 k-points): 16 s on 4 vCPUs (AMD EPYC).", "Our DFT code, r²SCAN DFPT Γ-point phonons, permittivity and Born charges with their ground state (23 atoms, 36 k-points, further k-points of its own for the field's response): 42 s on 16 vCPUs (AMD EPYC).", "pydefect, finite-size charge corrections, 35 runs: 2 to 4 s each on 4 vCPUs, summing to 89 s.", "Its runs, timed or not, include those on the perfect crystal, and the semilocal search for the defect's structures."]}}